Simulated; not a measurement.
{"fragment": "Al", "formula": "Al", "face": "Ru(10-11)", "about": "Part of a network of reactions for the thermal atomic layer deposition of Ru on itself. The slab was cut from the crystal at rev-vdW-DF2's lattice (a = 2.711, c = 4.276 Å), and is 6.5 Å thick, with its lowest 50% of atoms held. In rev-vdW-DF2 its surface energy is 10% above that of the lowest face that was tried, (0001). In rev-vdW-DF2's tests of this slab with Cl, CO and an adatom, a finer k-mesh than the energies' moved an energy of adsorption by up to 0.02 eV (1.0%), a wider cell (where the site was the same) by 0.008 eV (0.4%), and more held layers by 0.09 eV (4.8%), where the percentages are of those energies' mean size.", "method": "Plane-wave PAW DFT. rev-vdW-DF2 made the structures and vibrations, from starts that learned potentials proposed, and r²SCAN+rVV10, optB88-vdW and RPBE are single points on those structures. optB88-vdW is close kin to rev-vdW-DF2, so their agreement shows little, and RPBE has no dispersion, so it binds large fragments too weakly. A star marks what is adsorbed. Each fragment is alone in its cell on a clean face, where a film that grows is crowded and rough. Energies are electronic, with no zero-point energy unless they say so. The slab is Ru56, with its lowest 28 atoms held, in a cell of 0.93 nm² by 22.5 Å, with a dipole correction. Its k-mesh is 2×2 shifted for structures and 3×3 for energies, which are extrapolated from a Gaussian smearing of 0.2 eV. Each energy had a search for lower electronic states. rev-vdW-DF2's also tested for a magnet, and the other methods have spin only where it found one. Free molecules and solids were relaxed in rev-vdW-DF2 too, in cells and meshes of their own, and each method has one cutoff for them and the slab. Atoms count as bonded within 1.22 times the sum of their covalent radii plus 0.1 Å, and hollows of different stacking aren't told apart. Wavenumbers are with the slab held still, so by the reduced mass the stretch of a bond to one of its atoms is too low, by up to about half where that atom is much the lighter.", "search": "The learned potential PET-MAD relaxed 32 starts, which were made by docking it at random sites. Another learned potential relaxed 48 more starts. DFT relaxed 2 of the proposed structures.", "known_errors": ["Against 9 binding energies of H, O and small molecules on Ru, Rh and Ir, derived from measurements, the mean absolute error was 0.33 eV (29% of the mean size) in rev-vdW-DF2, 0.49 (43%) in r²SCAN+rVV10, 0.33 (29%) in optB88-vdW and 0.29 (25%) in RPBE. In rev-vdW-DF2, all of them were too strong. RPBE's error is mostly that of NH₃ and two alkanes, which it binds too weakly or not at all. In rev-vdW-DF2, 7 differences between them of over 0.2 eV (0.61 on average) were 25% off, and 100% had the right sign. So rev-vdW-DF2 missed our pass mark (0.2 eV and 25%, with differences under 50% off and 85% right in sign). Trends between faces are barely tested. No measured case had a halogen, a precursor or a large ligand, or was on Mo or a compound.", "A random 75 early fragments were searched again, about three times as hard and from another seed. In rev-vdW-DF2 that found a state over 0.1 eV lower (3% of a mean formation energy) in 6 of them, by at most 0.8 eV. The larger ones among them had had about 50 to 65 starts on PET-MAD, where later ones have 112."], "formation_energy_eV": {"reaction": "Al(solid) → Al*", "rev-vdW-DF2": -1.5, "r²SCAN+rVV10": -1.55, "optB88-vdW": -1.52, "RPBE": -1.19, "range": "0.36 eV, 25% of their mean size (0.05 eV without RPBE)", "signs": "agree"}, "in_rev-vdW-DF2": {"bonded": "Al to 4 Ru", "bonds_to_the_slab_Å": {"Al1–Ru(s)": [2.5, 2.5, 2.52, 2.53]}, "bader_charge_e": 1.17, "work_function_eV": {"clean": 5.2, "with_it": 4.91}, "d_band_centre_of_the_bonded_atoms_when_clean_eV": -1.38, "largest_move_of_a_slab_atom_Å": 0.07, "wavenumbers_cm-1": "220 230 283", "poses_and_their_eV_above_it_on_the_structures_mesh": [["Al to 4 Ru", 0.0], ["Al to 3 Ru", 0.79]], "structure_Å": "Al1 0.00 0.00 1.46; Ru(s) 1.19 1.38 -0.26; Ru(s) 1.18 -1.38 -0.26; Ru(s) -1.55 -1.40 0.04; Ru(s) -1.55 1.41 0.04"}, "run_times": ["a search for a fragment's poses with the learned potential PET-MAD (57 atoms): 59 s on 16 vCPUs (Intel Xeon).", "relaxations with a learned potential, and not DFT (57 atoms): 6 s on one shared H100.", "rev-vdW-DF2 relaxation of a slab, 3 runs (56 to 57 atoms): 27 to 41 s each on 16 vCPUs (AMD EPYC, Intel Xeon).", "rev-vdW-DF2 single point on a slab, with a search for lower electronic states, 3 runs (56 to 57 atoms): 19 to 243 s each on 16 vCPUs (AMD EPYC).", "r²SCAN+rVV10 single point on a slab, with a search for lower electronic states, 2 runs (56 to 57 atoms): 134 to 150 s each on 16 vCPUs (AMD EPYC).", "optB88-vdW single point on a slab, with a search for lower electronic states, 2 runs (56 to 57 atoms): 29 to 45 s each on 16 vCPUs (AMD EPYC).", "RPBE single point on a slab, with a search for lower electronic states, 2 runs (56 to 57 atoms): 65 to 74 s each on 16 vCPUs (Intel Xeon).", "rev-vdW-DF2 force constants of an adsorbate by finite differences in the DFT code (57 atoms): 67 s on 16 vCPUs (AMD EPYC)."]}